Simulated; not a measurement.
{"formula": "CaZr2Zn9", "space_group": "R-3m", "property": "plasma frequency and Fermi velocity", "method": {"name": "r²SCAN", "program": "The DFT code and BoltzTraP2 26.3.1", "known_error": "In our tests on 28 metals, its plasma frequencies missed the measured ones by 13% in the median and were mostly too high, most of all in the magnets Fe and FeSn, at 1.7 and 2.6 times the measured."}, "notes": ["BoltzTraP2 interpolated the bands from 826 irreducible k-points. The sums over the Fermi surface are at 300 K, without spin–orbit coupling. The plasma frequency is Drude's, unscreened. All electrons are taken to have one mean free path λ, which isn't calculated. Correlations that make electrons heavier are left out.", "These are the figures of the magnetic order that is given, and can change much with that order.", "The remaining notes are on the crystal's structure and ground state.", "r²SCAN can give a metal moments that are too large, or that the real one lacks, and can choose the wrong order."], "values": {"plasma_frequency_eV": 4.06, "rms_fermi_velocity_1e5_m_per_s": 5.04, "resistivity_times_mean_free_path_1e-16_ohm_m2": 16.0, "lowest_plasma_frequency_eV": 3.97, "highest_plasma_frequency_eV": 4.11, "resistivity_times_mean_free_path_along_best_axis_1e-16_ohm_m2": 15.7, "resistivity_times_mean_free_path_along_worst_axis_1e-16_ohm_m2": 16.7, "spin_polarisation_of_current_percent": -13}, "structure": {"cell": {"a": 5.252, "c": 25.171}, "sites": [["Ca", "3a", 0, 0, 0], ["Zr", "6c", 0, 0, 0.1461], ["Zn", "3b", 0, 0, 0.5], ["Zn", "6c", 0, 0, 0.3352], ["Zn", "18h", 0.1634, 0.8366, 0.2486]], "relaxed_in": "r²SCAN", "starting_structure": "a calculated one from the Alexandria database"}, "ground_state": {"method": "r²SCAN", "program": "dft", "energy_above_hull_meV_per_atom": 6, "magnetic_order": "ferromagnetic"}, "notes_on_the_results": {"notes": ["The plasma frequency is 4.11 eV in the ab plane and 3.97 along c, with a root mean square of 4.06.", "The resistivity times λ is 15.7 × 10⁻¹⁶ Ω m² in the ab plane and 16.7 along c, with a harmonic mean of 16.0.", "The mean plasma frequency is 2.68 eV for the majority spin and 3.05 eV for the minority spin, which add in squares. In these sums the two spins have 0.20 and 0.22 states per eV and atom, with root-mean-square velocities of 4.85 and 5.20 × 10⁵ m/s. With one relaxation time, the current's spin polarisation is 13%, in favour of the minority spin."]}, "run_times": {"this_property": ["r²SCAN single point with band energies, 7 runs (12 atoms, 1,024 k-points, spin-polarised): from 30 s (bands at 48 k-points) to 66 s (bands at 826 k-points) on 16 vCPUs (AMD EPYC), summing to 5.0 min.", "BoltzTraP2, band interpolation and Boltzmann transport, 4 runs (12 atoms): from 7 s (12 bands, 48 irreducible k-points) to 14 s (13 bands, 826 irreducible k-points) on 4 vCPUs (AMD EPYC), summing to 38 s.", "Together these used 82 vCPU-minutes."]}}